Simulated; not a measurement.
{"material": "amorphous Si₀.₆Hf₀.₄O₂ on Ga₂AsP", "family": "amorphous insulators on silicon, germanium and other cubic channels", "design": {"channel": "Ga2AsP", "host": "Si", "guest": "Hf", "share": 0.4, "nitrogen": 0}, "what": "one periodic stack of amorphous Si₀.₆Hf₀.₄O₂ and Ga₂AsP(001), with two interfaces", "formula": "Ga48Hf18As20O102P20Si27", "method": "A stack is periodic, with two abrupt interfaces on Ga₂AsP(001), and has no native oxide, interlayer, hydrogen or fixed charge. Both of the channel's faces end in Ga. The insulator has just enough extra anions to take the electrons of the faces' cut bonds. The channel is an unstrained, ordered cell of eight atoms, and not a random alloy. The insulator was melted and quenched between the faces by the learned potential PET-MAD, with every mass set to 25 u, under restraints that keep the channel whole, its back bonds free of anions, the anions apart and the film unpolarised. Then r²SCAN relaxed it for up to about eight steps at one k-point, with the channel's inner planes held, and lined up the two sides by the potentials at their atoms. The insulator's edges are medians over 6 cells of the glass alone, which PET-MAD quenched and r²SCAN relaxed. They are from PBE0 with 1/ε∞ of exact exchange, in one snapshot of PET-MAD's zero-point and 300 K vibrations. The channel's edges are HSE06's at r²SCAN's lattice, with the valence edge raised as spin–orbit coupling raises r²SCAN's. The code is our DFT code, but for the channel's lattice and spin–orbit shift and the glass's ε∞, which are VASP's.", "check_against_measurements": {"summary": "This method failed its check, against internal photoemission from one group on 12 channels and photoemission from seven groups on silicon. Between channels, a change in the insulator's conduction edge over the channel's valence edge was 0.68 eV off (root mean square), where 0.5 was allowed and predicting no change gives 0.70. A change of insulator was 0.69 eV off for electrons, against 0.64, and 0.87 for holes, against 0.92. Without silica, both were about twice as far off as predicting no change. Against internal photoemission, the conduction edges of insulators other than silica lay 0.5 eV too low on silicon, on average, and 0.5 eV too high on germanium. Barriers for holes were 0.7 eV too high on average, and Al₂O₃'s and HfO₂'s on silicon 0.9 to 2.3 eV too high. Nine of the alloy channels weren't compared, SiGe among them. The channel's gap, which the barrier for electrons subtracts, is unchecked, as are the density, the permittivity and the bonds.", "properties": {}}, "caveats": ["The potential feels no long-range field, and it sets where the ions near the interface end up, and so the interface's dipole. Melting eight pairs again in r²SCAN moved their mean barriers by up to 0.7 eV, and the standard errors leave that out.", "A stack has a gap if r²SCAN gives it over 0.3 eV at its one k-point. The others are averaged in, and the mean is unsound if they are the majority.", "By our own rule, a cell is partly crystallised if its cations' strongest Bragg peak is over half a perfect crystal's. Glassy ones have 0.15 to 0.4 of it, and some lie between.", "The hybrid's gaps of these glasses can miss those of real films by about 2 eV either way. Silica's is 9.9 eV against a measured 8.9 (Afanas'ev and Stesmans, 2000)."], "this_stack": {"electron_barrier_ev": 2.98, "hole_barrier_ev": 3.185, "r2scan_gap_at_one_k_point_ev": 2.045}, "mean_of_all_stacks": {"electron_barrier_ev": 2.679, "hole_barrier_ev": 3.487, "percent_with_a_gap": 100.0}, "partly_crystallised": false, "strongest_bragg_peak_of_the_cations": 0.268, "mean_atom_of_the_channel_faces": {"bonds_to_insulator_anions": 2.0, "bonds_to_insulator_cations": 0.0, "bonds_along_the_face": 0.0, "share_with_under_four_bonds": 0.0}, "largest_force_left_ev_angstrom": 0.105, "quench_ps": 13.8, "structure_from_learned_potential": {"lattice_angstrom": [[11.115, 0.0, 0.0], [0.0, 11.115, 0.0], [0.0, 0.0, 34.607]], "sites_fractional": [["Ga", 0.9814, 0.9948, 0.3965], ["Ga", 0.2038, 0.2199, 0.4033], ["Ga", 0.0571, 0.4697, 0.4103], ["Ga", 0.288, 0.7913, 0.399], ["Ga", 0.4992, 0.9954, 0.3972], ["Ga", 0.7188, 0.2163, 0.4027], ["Ga", 0.5393, 0.5425, 0.4061], ["Ga", 0.7649, 0.7534, 0.3959], ["P", 0.1288, 0.3636, 0.358], ["As", 0.3639, 0.1262, 0.3627], ["P", 0.129, 0.8817, 0.3618], ["As", 0.3796, 0.6268, 0.3638], ["P", 0.6267, 0.3804, 0.3679], ["As", 0.857, 0.1194, 0.3568], ["P", 0.6296, 0.8744, 0.3596], ["As", 0.9015, 0.6105, 0.3676], ["Ga", 0.9975, 0.2463, 0.3202], ["Ga", 0.2453, 0.0031, 0.32], ["Ga", 0.0063, 0.7462, 0.3233], ["Ga", 0.2479, 0.5005, 0.3214], ["Ga", 0.5014, 0.2564, 0.3244], ["Ga", 0.7393, 0.9944, 0.3174], ["Ga", 0.5045, 0.7483, 0.3208], ["Ga", 0.7552, 0.4998, 0.3252], ["P", 0.125, 0.125, 0.281], ["As", 0.375, 0.375, 0.281], ["P", 0.125, 0.625, 0.281], ["As", 0.375, 0.875, 0.281], ["P", 0.625, 0.125, 0.281], ["As", 0.875, 0.375, 0.281], ["P", 0.625, 0.625, 0.281], ["As", 0.875, 0.875, 0.281], ["Ga", 0.0044, 0.0, 0.2409], ["Ga", 0.2456, 0.25, 0.2409], ["Ga", 0.0044, 0.5, 0.2409], ["Ga", 0.2456, 0.75, 0.2409], ["Ga", 0.5044, 0.0, 0.2409], ["Ga", 0.7456, 0.25, 0.2409], ["Ga", 0.5044, 0.5, 0.2409], ["Ga", 0.7456, 0.75, 0.2409], ["P", 0.125, 0.375, 0.2007], ["As", 0.375, 0.125, 0.2007], ["P", 0.125, 0.875, 0.2007], ["As", 0.375, 0.625, 0.2007], ["P", 0.625, 0.375, 0.2007], ["As", 0.875, 0.125, 0.2007], ["P", 0.625, 0.875, 0.2007], ["As", 0.875, 0.625, 0.2007], ["Ga", 0.0044, 0.25, 0.1606], ["Ga", 0.2456, 0.0, 0.1606], ["Ga", 0.0044, 0.75, 0.1606], ["Ga", 0.2456, 0.5, 0.1606], ["Ga", 0.5044, 0.25, 0.1606], ["Ga", 0.7456, 0.0, 0.1606], ["Ga", 0.5044, 0.75, 0.1606], ["Ga", 0.7456, 0.5, 0.1606], ["P", 0.125, 0.125, 0.1204], ["As", 0.375, 0.375, 0.1204], ["P", 0.125, 0.625, 0.1204], ["As", 0.375, 0.875, 0.1204], ["P", 0.625, 0.125, 0.1204], ["As", 0.875, 0.375, 0.1204], ["P", 0.625, 0.625, 0.1204], ["As", 0.875, 0.875, 0.1204], ["Ga", 0.0024, 0.0045, 0.0782], ["Ga", 0.2493, 0.2476, 0.0801], ["Ga", 0.9979, 0.5036, 0.0797], ["Ga", 0.2369, 0.7577, 0.0821], ["Ga", 0.5101, 0.997, 0.0811], ["Ga", 0.7423, 0.2575, 0.0781], ["Ga", 0.5075, 0.4949, 0.0808], ["Ga", 0.7503, 0.7508, 0.079], ["P", 0.1324, 0.3843, 0.0421], ["As", 0.3781, 0.1128, 0.041], ["P", 0.1231, 0.874, 0.0373], ["As", 0.3883, 0.6428, 0.0481], ["P", 0.6112, 0.3745, 0.0342], ["As", 0.8841, 0.1461, 0.0386], ["P", 0.6431, 0.8917, 0.0391], ["As", 0.8617, 0.6178, 0.0355], ["Ga", 0.024, 0.2649, 0.9977], ["Ga", 0.2918, 0.9522, 0.0012], ["Ga", 0.0013, 0.7413, 0.9989], ["Ga", 0.2431, 0.5369, 0.0131], ["Ga", 0.4974, 0.2258, 0.9952], ["Ga", 0.7438, 0.0446, 0.9969], ["Ga", 0.5155, 0.7649, 0.0056], ["Ga", 0.7079, 0.5161, 0.9907], ["O", 0.7573, 0.5101, 0.6616], ["O", 0.3867, 0.7128, 0.6745], ["O", 0.9784, 0.3714, 0.4432], ["O", 0.3836, 0.2264, 0.9572], ["O", 0.05, 0.1416, 0.4211], ["O", 0.1521, 0.1956, 0.9752], ["O", 0.874, 0.3209, 0.6903], ["O", 0.9544, 0.3596, 0.9629], ["O", 0.1749, 0.0867, 0.6316], ["O", 0.4931, 0.8761, 0.5976], ["O", 0.9411, 0.4325, 0.8912], ["Si", 0.4604, 0.8199, 0.5554], ["Si", 0.5504, 0.336, 0.7386], ["O", 0.0053, 0.045, 0.5555], ["O", 0.6734, 0.5291, 0.5173], ["Si", 0.6186, 0.5013, 0.5605], ["O", 0.6112, 0.3805, 0.778], ["Si", 0.305, 0.4514, 0.7467], ["O", 0.0122, 0.1458, 0.8486], ["O", 0.9866, 0.1838, 0.4939], ["O", 0.7605, 0.4744, 0.9432], ["O", 0.0376, 0.9073, 0.6563], ["O", 0.2292, 0.306, 0.446], ["Si", 0.266, 0.9121, 0.9121], ["O", 0.341, 0.4837, 0.6583], ["Si", 0.8613, 0.3785, 0.9283], ["O", 0.3364, 0.5825, 0.9547], ["Hf", 0.3669, 0.0661, 0.6088], ["Si", 0.2198, 0.809, 0.5646], ["O", 0.3959, 0.9363, 0.8947], ["O", 0.4041, 0.3862, 0.8561], ["O", 0.3834, 0.0928, 0.4602], ["Si", 0.479, 0.6011, 0.938], ["Hf", 0.6219, 0.6608, 0.485], ["O", 0.5673, 0.2655, 0.8977], ["O", 0.9818, 0.7149, 0.4746], ["O", 0.4039, 0.8887, 0.4243], ["O", 0.6411, 0.4486, 0.853], ["O", 0.7939, 0.4922, 0.7373], ["O", 0.1298, 0.8824, 0.7298], ["Si", 0.7882, 0.8909, 0.8508], ["Hf", 0.0456, 0.3148, 0.7057], ["O", 0.0666, 0.7819, 0.7958], ["O", 0.1583, 0.0267, 0.4934], ["O", 0.4404, 0.4265, 0.7327], ["O", 0.8492, 0.9957, 0.9613], ["O", 0.6401, 0.3494, 0.702], ["O", 0.5124, 0.1974, 0.7397], ["O", 0.8597, 0.8919, 0.8919], ["O", 0.3829, 0.3676, 0.5209], ["O", 0.5675, 0.9579, 0.6871], ["Si", 0.2911, 0.6043, 0.6792], ["O", 0.4122, 0.9192, 0.5238], ["O", 0.2697, 0.5538, 0.5118], ["O", 0.139, 0.5579, 0.9126], ["Si", 0.0623, 0.5031, 0.8769], ["Hf", 0.5067, 0.8258, 0.6545], ["O", 0.6566, 0.6538, 0.4232], ["O", 0.4752, 0.5404, 0.5602], ["Si", 0.8896, 0.8276, 0.4694], ["Hf", 0.5664, 0.8797, 0.9038], ["O", 0.0297, 0.4764, 0.7316], ["O", 0.1792, 0.5432, 0.4394], ["Hf", 0.4562, 0.0915, 0.6977], ["O", 0.9345, 0.7762, 0.9532], ["Si", 0.3436, 0.4874, 0.5483], ["Si", 0.9666, 0.7001, 0.8172], ["O", 0.1254, 0.3392, 0.6554], ["O", 0.4861, 0.7147, 0.9114], ["Si", 0.7668, 0.4151, 0.696], ["Si", 0.7442, 0.6249, 0.633], ["Hf", 0.5018, 0.2364, 0.5524], ["O", 0.5663, 0.6191, 0.9773], ["O", 0.4713, 0.316, 0.446], ["O", 0.1072, 0.1385, 0.707], ["O", 0.8191, 0.1995, 0.4429], ["O", 0.2537, 0.0107, 0.9499], ["Hf", 0.0072, 0.7309, 0.6664], ["Si", 0.0778, 0.9112, 0.7727], ["Si", 0.6636, 0.1811, 0.9201], ["Si", 0.2081, 0.6455, 0.9411], ["O", 0.8782, 0.6841, 0.6309], ["O", 0.3095, 0.0574, 0.7283], ["Hf", 0.9074, 0.1336, 0.8043], ["O", 0.4739, 0.5586, 0.4561], ["O", 0.1599, 0.648, 0.6627], ["Si", 0.2809, 0.378, 0.8313], ["Hf", 0.3387, 0.4249, 0.4666], ["O", 0.6382, 0.1646, 0.9697], ["Hf", 0.1744, 0.1004, 0.8534], ["O", 0.5095, 0.4769, 0.9175], ["O", 0.5606, 0.1782, 0.5017], ["O", 0.3351, 0.2272, 0.5828], ["O", 0.9557, 0.9868, 0.7718], ["Si", 0.8335, 0.8706, 0.9375], ["O", 0.2302, 0.3305, 0.7341], ["Hf", 0.0784, 0.974, 0.6018], ["Si", 0.0235, 0.0507, 0.5092], ["O", 0.7573, 0.7796, 0.4794], ["Si", 0.9582, 0.2305, 0.4507], ["O", 0.2943, 0.4623, 0.7933], ["O", 0.231, 0.188, 0.9001], ["O", 0.6172, 0.3589, 0.5691], ["O", 0.8247, 0.295, 0.809], ["Hf", 0.1505, 0.6688, 0.4811], ["O", 0.5555, 0.7481, 0.5293], ["O", 0.393, 0.1968, 0.6549], ["O", 0.694, 0.8274, 0.9433], ["O", 0.8522, 0.7798, 0.8273], ["O", 0.8824, 0.8688, 0.4223], ["O", 0.2259, 0.7803, 0.9275], ["O", 0.1015, 0.7919, 0.5907], ["O", 0.6975, 0.5757, 0.5913], ["O", 0.2594, 0.2366, 0.8161], ["Si", 0.5325, 0.3949, 0.8795], ["Hf", 0.1835, 0.9938, 0.6869], ["Si", 0.9238, 0.5662, 0.7419], ["O", 0.9314, 0.6861, 0.7162], ["O", 0.5884, 0.1193, 0.4245], ["O", 0.2673, 0.5734, 0.725], ["O", 0.9349, 0.9477, 0.4906], ["O", 0.6481, 0.7212, 0.6486], ["O", 0.3513, 0.9596, 0.6594], ["O", 0.6438, 0.0472, 0.9059], ["O", 0.2466, 0.9522, 0.5767], ["O", 0.7928, 0.2519, 0.9164], ["Hf", 0.1974, 0.1684, 0.7615], ["O", 0.1716, 0.0109, 0.7958], ["Hf", 0.3056, 0.9419, 0.4795], ["O", 0.1379, 0.638, 0.9833], ["O", 0.3436, 0.735, 0.5689], ["Hf", 0.2798, 0.3435, 0.6301], ["O", 0.2603, 0.4559, 0.5838], ["O", 0.1579, 0.4187, 0.8536], ["Si", 0.5, 0.18, 0.4599], ["O", 0.031, 0.2287, 0.7671], ["O", 0.6499, 0.8472, 0.856], ["O", 0.9059, 0.5917, 0.789], ["O", 0.1901, 0.8016, 0.5191], ["Hf", 0.7437, 0.4406, 0.8063], ["O", 0.2232, 0.793, 0.4483], ["O", 0.1662, 0.9472, 0.8807], ["O", 0.7952, 0.0179, 0.8293], ["O", 0.526, 0.1012, 0.5861], ["O", 0.0226, 0.6191, 0.8514], ["Si", 0.2564, 0.1668, 0.9452], ["O", 0.4083, 0.8569, 0.98]]}, "structure_after_r2scan": {"lattice_angstrom": [[11.115, 0.0, 0.0], [0.0, 11.115, 0.0], [0.0, 0.0, 34.607]], "sites_fractional": [["Ga", 0.9728, 0.9919, 0.3966], ["Ga", 0.2001, 0.2176, 0.4035], ["Ga", 0.0491, 0.4673, 0.4105], ["Ga", 0.2832, 0.7859, 0.4016], ["Ga", 0.4946, 0.9951, 0.3962], ["Ga", 0.7162, 0.2151, 0.4026], ["Ga", 0.5323, 0.5366, 0.4054], ["Ga", 0.756, 0.7493, 0.3956], ["P", 0.126, 0.3624, 0.3582], ["As", 0.3597, 0.1261, 0.3623], ["P", 0.1252, 0.8782, 0.3636], ["As", 0.3749, 0.6256, 0.364], ["P", 0.6251, 0.3787, 0.3674], ["As", 0.8541, 0.1199, 0.3564], ["P", 0.6252, 0.8729, 0.3591], ["As", 0.8967, 0.6089, 0.3677], ["Ga", 0.997, 0.2453, 0.3201], ["Ga", 0.2417, 0.9996, 0.3205], ["Ga", 0.0045, 0.744, 0.3236], ["Ga", 0.2455, 0.4987, 0.3216], ["Ga", 0.5009, 0.2547, 0.3241], ["Ga", 0.7374, 0.9927, 0.3173], ["Ga", 0.5012, 0.7461, 0.3208], ["Ga", 0.7527, 0.4989, 0.3247], ["P", 0.125, 0.125, 0.281], ["As", 0.375, 0.375, 0.281], ["P", 0.125, 0.625, 0.281], ["As", 0.375, 0.875, 0.281], ["P", 0.625, 0.125, 0.281], ["As", 0.875, 0.375, 0.281], ["P", 0.625, 0.625, 0.281], ["As", 0.875, 0.875, 0.281], ["Ga", 0.0044, 0.0, 0.2409], ["Ga", 0.2456, 0.25, 0.2409], ["Ga", 0.0044, 0.5, 0.2409], ["Ga", 0.2456, 0.75, 0.2409], ["Ga", 0.5044, 0.0, 0.2409], ["Ga", 0.7456, 0.25, 0.2409], ["Ga", 0.5044, 0.5, 0.2409], ["Ga", 0.7456, 0.75, 0.2409], ["P", 0.125, 0.375, 0.2007], ["As", 0.375, 0.125, 0.2007], ["P", 0.125, 0.875, 0.2007], ["As", 0.375, 0.625, 0.2007], ["P", 0.625, 0.375, 0.2007], ["As", 0.875, 0.125, 0.2007], ["P", 0.625, 0.875, 0.2007], ["As", 0.875, 0.625, 0.2007], ["Ga", 0.0044, 0.25, 0.1606], ["Ga", 0.2456, 0.0, 0.1606], ["Ga", 0.0044, 0.75, 0.1606], ["Ga", 0.2456, 0.5, 0.1606], ["Ga", 0.5044, 0.25, 0.1606], ["Ga", 0.7456, 0.0, 0.1606], ["Ga", 0.5044, 0.75, 0.1606], ["Ga", 0.7456, 0.5, 0.1606], ["P", 0.125, 0.125, 0.1204], ["As", 0.375, 0.375, 0.1204], ["P", 0.125, 0.625, 0.1204], ["As", 0.375, 0.875, 0.1204], ["P", 0.625, 0.125, 0.1204], ["As", 0.875, 0.375, 0.1204], ["P", 0.625, 0.625, 0.1204], ["As", 0.875, 0.875, 0.1204], ["Ga", 0.0044, 0.0024, 0.0781], ["Ga", 0.2499, 0.2459, 0.0803], ["Ga", 0.9992, 0.5027, 0.0796], ["Ga", 0.2395, 0.7541, 0.0816], ["Ga", 0.5111, 0.9957, 0.0811], ["Ga", 0.7432, 0.2556, 0.0782], ["Ga", 0.5079, 0.4952, 0.0806], ["Ga", 0.7519, 0.7482, 0.0791], ["P", 0.134, 0.3821, 0.0423], ["As", 0.3776, 0.1108, 0.0412], ["P", 0.1258, 0.8712, 0.0368], ["As", 0.3895, 0.641, 0.0464], ["P", 0.6119, 0.3724, 0.0346], ["As", 0.8848, 0.1428, 0.0391], ["P", 0.6444, 0.8889, 0.0398], ["As", 0.8619, 0.6139, 0.0353], ["Ga", 0.0243, 0.2615, 0.999], ["Ga", 0.2967, 0.9489, 0.0011], ["Ga", 0.0034, 0.7367, 0.9992], ["Ga", 0.2467, 0.5307, 0.0115], ["Ga", 0.4963, 0.2254, 0.9956], ["Ga", 0.7428, 0.0402, 0.9978], ["Ga", 0.5219, 0.7618, 0.004], ["Ga", 0.7089, 0.5106, 0.9904], ["O", 0.7531, 0.4976, 0.6589], ["O", 0.3791, 0.6984, 0.6742], ["O", 0.9734, 0.3655, 0.4432], ["O", 0.3811, 0.2278, 0.958], ["O", 0.0457, 0.1368, 0.4211], ["O", 0.1499, 0.1912, 0.9755], ["O", 0.8647, 0.3102, 0.6917], ["O", 0.9467, 0.3584, 0.9666], ["O", 0.1597, 0.0808, 0.6316], ["O", 0.4749, 0.858, 0.5959], ["O", 0.9457, 0.423, 0.8937], ["Si", 0.4351, 0.8067, 0.5539], ["Si", 0.5443, 0.3254, 0.737], ["O", 0.9919, 0.0344, 0.5554], ["O", 0.652, 0.5187, 0.5168], ["Si", 0.5992, 0.491, 0.5603], ["O", 0.6104, 0.3626, 0.7763], ["Si", 0.299, 0.4425, 0.7474], ["O", 0.0081, 0.14, 0.8496], ["O", 0.9824, 0.1746, 0.4938], ["O", 0.7584, 0.4694, 0.9426], ["O", 0.0224, 0.9027, 0.6592], ["O", 0.2224, 0.302, 0.4465], ["Si", 0.2666, 0.9102, 0.9128], ["O", 0.3305, 0.4681, 0.6584], ["Si", 0.8611, 0.3727, 0.9297], ["O", 0.3342, 0.5746, 0.9542], ["Hf", 0.348, 0.054, 0.6072], ["Si", 0.1893, 0.7915, 0.5682], ["O", 0.3962, 0.9311, 0.8948], ["O", 0.4031, 0.3753, 0.8562], ["O", 0.3737, 0.0983, 0.4572], ["Si", 0.4784, 0.5927, 0.9378], ["Hf", 0.6095, 0.6528, 0.4842], ["O", 0.5696, 0.259, 0.8979], ["O", 0.9713, 0.7093, 0.4667], ["O", 0.3997, 0.8888, 0.4239], ["O", 0.638, 0.4411, 0.8513], ["O", 0.7843, 0.4887, 0.7351], ["O", 0.1279, 0.8776, 0.7322], ["Si", 0.7846, 0.885, 0.8522], ["Hf", 0.0357, 0.3056, 0.7075], ["O", 0.063, 0.7743, 0.7972], ["O", 0.1489, 0.0102, 0.4946], ["O", 0.4346, 0.4174, 0.7339], ["O", 0.8497, 0.9861, 0.9636], ["O", 0.6303, 0.3447, 0.6999], ["O", 0.5064, 0.1868, 0.7367], ["O", 0.8545, 0.8859, 0.8936], ["O", 0.3703, 0.3622, 0.5206], ["O", 0.5565, 0.9466, 0.6845], ["Si", 0.2826, 0.5906, 0.679], ["O", 0.3871, 0.9124, 0.5243], ["O", 0.2572, 0.5474, 0.5115], ["O", 0.1367, 0.5647, 0.9104], ["Si", 0.0607, 0.4966, 0.8767], ["Hf", 0.495, 0.8126, 0.6529], ["O", 0.6486, 0.6487, 0.4224], ["O", 0.4569, 0.533, 0.5621], ["Si", 0.8774, 0.8215, 0.4676], ["Hf", 0.5649, 0.874, 0.9057], ["O", 0.0199, 0.4665, 0.7333], ["O", 0.1727, 0.5399, 0.4389], ["Hf", 0.4466, 0.0803, 0.6955], ["O", 0.9336, 0.7677, 0.9538], ["Si", 0.327, 0.4796, 0.5483], ["Si", 0.9589, 0.6921, 0.8162], ["O", 0.1132, 0.3304, 0.6569], ["O", 0.4842, 0.7088, 0.9124], ["Si", 0.7587, 0.4075, 0.6947], ["Si", 0.7326, 0.6138, 0.6312], ["Hf", 0.4837, 0.2268, 0.5515], ["O", 0.5649, 0.61, 0.9772], ["O", 0.464, 0.3198, 0.4442], ["O", 0.1006, 0.13, 0.7081], ["O", 0.815, 0.1931, 0.4429], ["O", 0.2577, 0.0096, 0.9504], ["Hf", 0.0018, 0.7213, 0.659], ["Si", 0.0746, 0.9045, 0.7748], ["Si", 0.6642, 0.1758, 0.9215], ["Si", 0.2073, 0.6432, 0.941], ["O", 0.8642, 0.6749, 0.6267], ["O", 0.3032, 0.0495, 0.7277], ["Hf", 0.9026, 0.1281, 0.8054], ["O", 0.4637, 0.5572, 0.455], ["O", 0.1528, 0.6341, 0.6623], ["Si", 0.2791, 0.3698, 0.8317], ["Hf", 0.3277, 0.4256, 0.4662], ["O", 0.6376, 0.1626, 0.9709], ["Hf", 0.1705, 0.0956, 0.8541], ["O", 0.5086, 0.4699, 0.9167], ["O", 0.547, 0.1764, 0.5004], ["O", 0.3167, 0.2149, 0.5811], ["O", 0.952, 0.9793, 0.7743], ["Si", 0.8314, 0.8625, 0.9391], ["O", 0.2232, 0.3217, 0.7357], ["Hf", 0.058, 0.9707, 0.604], ["Si", 0.0133, 0.0399, 0.5094], ["O", 0.7478, 0.7707, 0.48], ["Si", 0.9544, 0.2242, 0.4508], ["O", 0.2906, 0.4559, 0.7941], ["O", 0.229, 0.1841, 0.9005], ["O", 0.5962, 0.3487, 0.5698], ["O", 0.8242, 0.2936, 0.8087], ["Hf", 0.1357, 0.6647, 0.4815], ["O", 0.5273, 0.7372, 0.5259], ["O", 0.3786, 0.1851, 0.6531], ["O", 0.6914, 0.8195, 0.946], ["O", 0.8488, 0.7739, 0.829], ["O", 0.865, 0.8697, 0.4214], ["O", 0.2292, 0.7807, 0.9311], ["O", 0.0839, 0.7799, 0.6003], ["O", 0.6807, 0.5654, 0.5902], ["O", 0.2556, 0.2292, 0.8165], ["Si", 0.5322, 0.3867, 0.8788], ["Hf", 0.173, 0.9838, 0.6879], ["Si", 0.9155, 0.5626, 0.7389], ["O", 0.9279, 0.6739, 0.7099], ["O", 0.5824, 0.1208, 0.4237], ["O", 0.2601, 0.5627, 0.7251], ["O", 0.9247, 0.9395, 0.4896], ["O", 0.6365, 0.7081, 0.6484], ["O", 0.3377, 0.9487, 0.6582], ["O", 0.6437, 0.0404, 0.9087], ["O", 0.2207, 0.9358, 0.5778], ["O", 0.7943, 0.245, 0.9183], ["Hf", 0.1932, 0.1585, 0.7617], ["O", 0.1689, 0.0037, 0.7978], ["Hf", 0.3022, 0.948, 0.477], ["O", 0.1377, 0.6311, 0.9832], ["O", 0.3174, 0.7236, 0.5671], ["Hf", 0.2641, 0.3317, 0.6296], ["O", 0.2427, 0.4452, 0.5835], ["O", 0.1588, 0.4111, 0.8553], ["Si", 0.4923, 0.184, 0.4578], ["O", 0.0265, 0.2187, 0.768], ["O", 0.6463, 0.8413, 0.8578], ["O", 0.8941, 0.5944, 0.7855], ["O", 0.1297, 0.7716, 0.5268], ["Hf", 0.738, 0.4351, 0.8036], ["O", 0.2264, 0.7882, 0.4531], ["O", 0.1647, 0.9429, 0.8821], ["O", 0.7906, 0.013, 0.831], ["O", 0.5066, 0.0877, 0.5841], ["O", 0.0115, 0.6019, 0.8486], ["Si", 0.2555, 0.1649, 0.9456], ["O", 0.4194, 0.8622, 0.9796]]}, "definitions": "The barrier for holes is the channel's valence edge less the insulator's, and that for electrons is the insulator's conduction edge less the channel's. By our own rule, the glass's valence edge passes over one filled level for every 20 anions, which in oxides usually puts it 0.2 to 0.7 eV under the highest, and with nitrogen can put it further. Its conduction edge passes over up to as many empty levels that are spread over fewer than ten atoms.", "run_times": ["r²SCAN and HSE06 on the channel's crystal in our DFT code (8 atoms): 49 s on 16 vCPUs (AMD EPYC).", "melt, quench and vibrations of the glass with PET-MAD, 6 runs (105 atoms): 2,410 to 2,754 s each on 4 vCPUs (AMD EPYC).", "r²SCAN relaxation of the glass in our DFT code, 6 runs (105 atoms): 123 to 707 s each on 16 vCPUs (AMD EPYC, Intel Xeon).", "levels of the glass in our DFT code, once with HSE06 and twice with dielectric-dependent PBE0, 6 runs (105 atoms): 325 to 522 s each on 16 vCPUs (AMD EPYC).", "melt and quench of the insulator on the channel with PET-MAD, 10 runs (235 atoms): 543 to 1,776 s each on 16 vCPUs (AMD EPYC, Intel Xeon).", "r²SCAN relaxation of the stack in our DFT code, 10 runs (235 atoms): 222 to 761 s each on 16 vCPUs (AMD EPYC, Intel Xeon)."]}